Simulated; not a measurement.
{"formula": "Pt2B", "space_group": "Pnnm", "property": "relaxed structure and formation energy", "method": {"name": "r²SCAN", "program": "our DFT code", "known_error": "On alloys and other crystals with few anions or none in our tests, it missed measured formation enthalpies by 0.05 eV per atom and volumes by 1.5% on average. Its competing phases and elements may have used one too. Put on one zero, their energies agreed within 0.13 meV per atom in nine of ten, but about one magnetic run in fifty ended in another state."}, "notes": ["A learned potential took the relaxation's first steps, and DFT finished it. No distortion of lower symmetry was looked for, except any that an order of spins or orbitals brings, so the crystal may be unstable against one.", "The values with spin–orbit coupling rest on a further run, with no atom moved. All the others leave it out. In our tests on six compounds, our DFT code and VASP differed by 0.01 eV per atom on average in the coupling's effect on the formation energy.", "The hull is built from a list of measured and predicted phases of these elements, in the same method. Most of those were relaxed by a learned potential and then loosely by DFT, which in a few left the potential's cell as it was.", "In our tests the cohesive energies of 22 transition metals missed by 0.4 eV per atom on average, and a compound carries its elements' errors in proportion.", "The states at the Fermi level are averaged over about 0.1 eV.", "The formation energy is relative to fcc Pt and α-rhombohedral B."], "structure": {"cell": {"a": 4.25, "b": 5.631, "c": 3.282}, "sites": [["Pt", "4g", 0.2538, 0.3355, 0], ["B", "2a", 0, 0, 0]], "relaxed_in": "r²SCAN", "before_relaxation": {"source": "a calculated one from the Alexandria database", "space_group": "Pnnm", "cell": {"a": 4.34, "b": 5.617, "c": 3.291}, "sites": [["Pt", "4g", 0.252, 0.3366, 0], ["B", "2a", 0, 0, 0]]}}, "values": {"formation_energy_eV_per_atom": -0.285, "energy_above_hull_meV_per_atom": 0, "cohesive_energy_eV_per_atom": 6.14, "band_gap_eV": 0.0, "states_at_fermi_level_per_eV_per_atom": 0.2, "unenhanced_sommerfeld_coefficient_mJ_per_K2_per_mol_of_atoms": 0.48, "density_g_per_cm3": 16.95, "volume_Å3_per_atom": 13.09, "magnetic_order": "none", "formation_energy_with_spin_orbit_eV_per_atom": -0.244, "band_gap_with_spin_orbit_eV": 0.0, "states_at_fermi_level_with_spin_orbit_per_eV_per_atom": 0.23, "dimensions_of_bonding": 3, "is_polar": false, "nearest_neighbours_Å": {"Pt–B": 2.16}, "neighbours": {"Pt": "3 B (2 at 2.16 and 1 at 2.18 Å) and 6 Pt (1 at 2.79, 1 at 2.84 and 4 at 2.85 Å)", "B": "6 Pt (4 at 2.16 and 2 at 2.18 Å) [BPt₆ octahedron, angles 81 to 99°]"}, "lowest_mixture_of_other_formulas": [{"formula": "Pt3B2", "space_group": "R-3c", "share_of_atoms": 0.556, "formation_energy_eV_per_atom": -0.247, "structure_is_from": "Alexandria"}, {"formula": "Pt3B", "space_group": "P222_1", "share_of_atoms": 0.444, "formation_energy_eV_per_atom": -0.238, "structure_is_by_analogy": true}], "energy_above_that_mixture_meV_per_atom": -42}, "notes_on_the_results": {"notes": ["Learned potentials relaxed some other structures of this formula and put them higher, and DFT didn't calculate them. The nearest are in space groups P6_3/mmc and I4/mcm, and are estimated to lie about 85 and 280 meV per atom higher.", "The relaxed crystal is itself among the listed phases, one built by analogy with a form of Pd₂B.", "No lower state came from starting with parallel spins."]}, "run_times": {"relaxation_and_ground_state": ["The learned potential PET-MAD, first guess at the structure, which DFT may not use (6 atoms): 10 s on 4 vCPUs (Intel Xeon).", "Our DFT code, r²SCAN single point, 5 runs (6 atoms): from 5 s (420 k-points, light settings) to 9 s (1,134 k-points) on 4 vCPUs (AMD EPYC), summing to 33 s.", "Our DFT code, r²SCAN relaxation (6 atoms, 480 k-points, 5 steps): 13 s on 4 vCPUs (AMD EPYC).", "Our DFT code, r²SCAN relaxation (6 atoms, 1,134 k-points, 6 steps): 10 s on 16 vCPUs (AMD EPYC).", "Our DFT code, r²SCAN single point with band energies (6 atoms, 560 k-points, bands at 428 k-points): 6 s on 16 vCPUs (AMD EPYC).", "Our DFT code, r²SCAN single point with density of states (6 atoms, 315 k-points, 2,520-point k-mesh for the density of states): 11 s on 4 vCPUs (AMD EPYC).", "Our DFT code, r²SCAN+SOC single point with density of states (6 atoms, 315 k-points, 2,520-point k-mesh for the density of states): 19 s on 16 vCPUs (Intel Xeon).", "Together these used 14 vCPU-minutes."]}}